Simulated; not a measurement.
{"property": "core-level binding energies and their shifts (XPS)", "surface": "AlN(0001), with NH₂ on three in four of the top Al atoms and NH₃ on the rest", "species": "AlCl3 (aluminium trichloride), adsorbed whole. Its Al is bonded to 3 N of the surface. It accepts 3 hydrogen bonds.", "structure_from": "r²SCAN+rVV10 in our DFT code relaxed it, after a search with a learned potential. It's the lowest structure found in which the adsorbate stays whole, and its reactions, which may lead lower, weren't searched for. In that functional it lies at -2.52 eV from the clean slab and the free adsorbate.", "series": ["Core levels after adsorption of the methylaluminium chlorides on AlN(0001), with NH₂ on three in four of the top Al atoms and NH₃ on the rest, changing the number of Cl", "Core levels after adsorption of compounds of Al on AlN(0001), with NH₂ on three in four of the top Al atoms and NH₃ on the rest, changing the ligands", "Core levels after adsorption of AlCl3 on NHx-ended nitrides, changing the nitride", "Core levels after adsorption of AlCl3 on AlN(0001), changing how the surface is ended"], "slab": "The slab was cut from the bulk crystal, with 4 bilayers, and H on three in four of the back's N atoms, which fills its bands. The lowest 2 bilayers and those H are held. The best arrangements from annealing with the learned potential PET-MAD-S were at most 0.01 eV lower in DFT. Here its cell has 60 N, 49 Al, 36 H and 3 Cl in all, on 1.00 nm², which makes 1.00 of the added species per nm². The slab is undoped, so the field of the crystal's spontaneous polarisation isn't screened by carriers. Its lowest empty level lies at its back, which narrows its gap and can take an adsorbate's electron.", "definition": "A binding energy is the energy that takes one electron out of that atom's core shell, with the other electrons relaxed and the nuclei held, as in the main line of an X-ray photoelectron spectrum (XPS). It counts from the clean face's vacuum level, with the substrate's own lines held where they are on the clean face, as spectra are aligned in practice. A measured spectrum counts from the sample's Fermi level, and so lies several eV lower, so it's the distances between the lines here, the substrate's included, that compare with one. A shift is this line less the other, so that a positive one is a higher binding energy. Its initial-state part is the change in the depth of the shell's Kohn–Sham level without a hole, and its final-state part is the rest, which is negative where the hole is better screened. Satellites, multiplets and vibrations are left out.", "method": "Plane-wave PAW DFT in VASP 6.6.1, in r²SCAN, HSE06 and PBEsol, all on that one structure, with a cutoff of 450 eV, real-space projectors, Gaussian smearing of 0.05 eV, the Γ point, and the Coulomb kernel cut off across the vacuum. The PAW files are N_GW, Al_GW, H and Cl_GW. Each energy is the difference of two self-consistent total energies, with and without the hole (ΔSCF). The hole is spherical and has no spin, and the rest of the core is frozen. The runs have no spin. The electron leaves the slab. Our own classical correction turns the thin slab, with a hole in every cell, into a thick solid with one hole. It treats the hole as a charge in a layered dielectric (after Komsa and Pasquarello, Phys. Rev. Lett. 110, 095505, 2013), whose permittivity is the slab's own answer to a field in r²SCAN. With a hole the bands' fillings are held, with few or no empty bands, so VASP's warnings of too few bands and of their order are expected. The energy is minimised until a step gains under 3 meV, or for at most 16 steps (twice, if those still gain over 30), in PBEsol from the ground state's orbitals, and then in each other functional from the last one's. That aims at the state which grows out of the ground state, though where the hole pulls an empty level down, electrons can drift into it. Charges are Bader's, from critic2, and count the hole's own. They're only a rough guide to a shift, since a hole makes its atom's basin swell, and the border between two atoms of one element moves easily. So a species' gain of Bader electrons overstates what the hole draws from the slab, most of all where its atom is bonded to the surface. A bond here is a distance within about 0.4 Å of the sum of two covalent radii.", "scale": "The calculation gives only differences, so each functional is made to match one measured line of each element, which no shift depends on: Al 2p3/2 at 72.7 eV from the Fermi level in aluminium (as given by Preobrajenski et al., 2021), with HSE06 made to match r²SCAN on AlCl3 gas instead; Cl 2p3/2 at 207.39 eV in HCl gas (as given by Beach, 1985); N 1s at 405.52 eV in NH3 gas (as given by Jana and Herbert, 2023). ", "known_errors": "Our lab check was on OH, water and small molecules on oxides, half of them on TiO₂. r²SCAN missed 14 measured shifts between two lines of one element in one sample by 0.30 eV on average, or 11% of their mean size (HSE06 by 0.31 eV and PBEsol by 0.29 eV), and by 1.1 at most, and had the right sign in 14 of the 14 of 0.2 eV or more. It missed 4 distances between lines of unlike elements by 0.34 eV on average, or 0.16% (HSE06 by 0.26 eV and PBEsol by 0.53 eV), and by 0.5 at most. That met our own marks. It had no case like this one, with such a species on this sort of substrate, so these values' errors may be larger. The scale of Al is set in a metallic crystal, and carries over to other materials less well. On such scales r²SCAN's binding energies of gases were off from measurements by -0.1 to +0.1 eV for Sn, -1.2 to -0.3 eV for Ti, -1.1 to -0.3 eV for Cr, +0.3 to +0.4 eV for Fe and +0.2 to +0.9 eV for Co (at most 0.3%), and no other element was tested. A distance between such a line and another element's has that error too, and shifts between like compounds should be surer. On the molecules by which we chose the PAW files, r²SCAN's shifts differed on average from those of all-electron PySCF, whose whole core relaxes, by 0.15 eV for Al (6%; 6 molecules; 0.09 eV in the final-state part alone), 0.09 eV for Cl (3%; 7 molecules; 0.03 eV in the final-state part alone) and 0.04 eV for N (1%; 8 molecules; 0.02 eV in the final-state part alone). In tests on a few insulators and semiconductors, a line moved by 0.03 eV on average and 0.16 at most with the holes twice as far apart, at the same coverage (21 holes, in PBEsol); by 0.03 eV on average and 0.10 at most with a thicker slab (9 holes, in PBEsol); by 0.01 eV on average and 0.08 at most with a finer k-mesh (15 holes, in PBEsol); by 0.03 eV on average and 0.13 at most with a cutoff of 600 eV and exact projectors (9 holes, in r²SCAN). Between our thin slabs of one compound, the distance of the substrate's own lines from each other varies by up to about 0.4 eV (0.7 in SrTiO₃). No shift of a surface species from a free molecule was checked against measurements, and such a one also has the error of the face's vacuum level. The lines are for this coverage, and include the field of the species in the other cells. In three PBEsol tests outside metals, a quarter of the coverage moved a line by 0.14 to 0.37 eV, or 14 to 27% of the species' change to the vacuum level. A line also depends on its structure: bonds 0.02 Å shorter moved one molecule's Hf 4f by 0.22 eV.", "substrate": {"about": "Its own lines are of a hole on one atom near the clean slab's middle, which is only 6 Å under its outermost atoms, moved by their initial-state shifts to the mean of that element's atoms there.", "doubt": "This polar slab has a field of its own, which tilted the inner levels by about 0.38 eV a bilayer in a PBEsol test of one ending. That lowers the top's lines against the substrate's own by roughly 0.55 eV, which isn't taken out, and can be most of a shift.", "binding_energy_eV": {"Al 2p3/2": {"r²SCAN": 77.44, "HSE06": 77.35, "PBEsol": 77.28}, "N 1s": {"r²SCAN": 400.7, "HSE06": 400.76, "PBEsol": 400.84}}, "standard_deviation_of_those_atoms'_levels_in_r²SCAN_eV": {"Al": 0.2, "N": 0.01}, "electronic_permittivity_in_the_slab's_middle_in_r²SCAN": 4.4, "change_of_the_vacuum_level_from_the_clean_face's_in_r²SCAN_eV": 2.76}, "lines": [{"line": "Al 2p3/2", "atom": "Al1", "which_is": "Al in AlCl3, bonded to 3 Cl, and to 3 N of the surface", "atoms_like_it_with_itself": 1, "bond_lengths_ang": {"Cl": [2.31, 2.31, 2.32], "surface N": [2.05, 2.05, 2.05]}, "height_over_the_clean_face's_outermost_heavy_atom_ang": 1.2, "binding_energy_eV": {"r²SCAN": 77.63, "HSE06": 77.54, "PBEsol": 77.39}, "shifts": [{"from": "the substrate's own line", "eV": {"r²SCAN": 0.19, "HSE06": 0.19, "PBEsol": 0.11}, "initial-state_part_in_r²SCAN_eV": -0.04, "final-state_part_in_r²SCAN_eV": 0.23}, {"from": "free AlCl3's Al bonded to 3 Cl", "eV": {"r²SCAN": -5.01, "HSE06": -5.1, "PBEsol": -5.02}, "initial-state_part_in_r²SCAN_eV": -3.53, "final-state_part_in_r²SCAN_eV": -1.48}], "in_r²SCAN": {"bader_charge_without_and_with_the_hole_e": [2.44, 2.6], "species'_gain_of_bader_electrons_with_the_hole": 0.39, "correction_for_the_hole's_images_already_included_eV": 3.6}}, {"line": "Cl 2p3/2", "atom": "Cl2", "which_is": "Cl in AlCl3, bonded to Al", "atoms_like_it_with_itself": 3, "bond_lengths_ang": {"Al": [2.32]}, "hydrogen_bonds": ["accepted from N, 2.11 Å from the H"], "height_over_the_clean_face's_outermost_heavy_atom_ang": 2.5, "binding_energy_eV": {"r²SCAN": 201.35, "HSE06": 201.29, "PBEsol": 201.48}, "shifts": [{"from": "free AlCl3's Cl bonded to Al", "eV": {"r²SCAN": -5.08, "HSE06": -5.14, "PBEsol": -4.96}, "initial-state_part_in_r²SCAN_eV": -3.69, "final-state_part_in_r²SCAN_eV": -1.39}], "in_r²SCAN": {"bader_charge_without_and_with_the_hole_e": [-0.8, 0.0], "species'_gain_of_bader_electrons_with_the_hole": 0.16, "correction_for_the_hole's_images_already_included_eV": 3.75}}, {"line": "N 1s", "atom": "N3", "which_is": "surface N bonded to 2 H and Al, and to Al of the species", "atoms_like_it_with_itself": 3, "bond_lengths_ang": {"H": [1.01, 1.02], "Al": [1.89], "species Al": [2.05]}, "hydrogen_bonds": ["donated to N, 2.37 Å from the H"], "height_over_the_clean_face's_outermost_heavy_atom_ang": 0.0, "binding_energy_eV": {"r²SCAN": 401.95, "HSE06": 401.95, "PBEsol": 401.95}, "shifts": [{"from": "the substrate's own line", "eV": {"r²SCAN": 1.25, "HSE06": 1.19, "PBEsol": 1.11}, "initial-state_part_in_r²SCAN_eV": 0.28, "final-state_part_in_r²SCAN_eV": 0.97}], "in_r²SCAN": {"bader_charge_without_and_with_the_hole_e": [-1.67, -1.47], "correction_for_the_hole's_images_already_included_eV": 3.44}}], "agreement_of_the_functionals": {"shifts_whose_sign_they_agree_on": 4, "shifts_whose_sign_they_disagree_on": 0, "their_mean_span": "0.12 eV, or 4% of the shifts' mean size"}, "clean_face's_top_atoms'_binding_energies_in_r²SCAN_eV": ["N bonded to 2 H and Al, 0.0 Å deep: 401.50", "Al bonded to 4 N, 1.8 Å deep: 77.08", "N bonded to 3 H and Al, 0.0 Å deep: 403.39", "N bonded to 4 Al, 2.5 Å deep: 400.50"], "structure": {"about": "In Å, with z along the outward normal. The atoms with lines are numbered, and the rest of the species and the slab's nearest atoms follow.", "cell_ang": [[10.752, 0.0, 0.0], [-5.376, 9.311, 0.0], [0.0, 0.0, 24.0]], "atoms": ["Al1 0.00 0.00 0.00", "Cl2 -0.83 1.75 1.27", "N3 0.77 -1.46 -1.20", "Cl 1.93 -0.15 1.27", "Cl -1.10 -1.59 1.27", "H 0.23 -2.25 -0.84", "H 1.69 -1.62 -0.78", "Al 0.88 -1.54 -3.09", "N -1.65 0.07 -1.20", "N 0.88 1.40 -1.20", "H -1.77 -2.52 -0.50", "H -1.30 2.79 -0.50", "H 3.07 -0.26 -0.50", "H -2.05 0.93 -0.84", "H 1.83 1.33 -0.84", "H -2.25 -0.64 -0.78", "H 0.55 2.27 -0.78", "H 1.07 -3.90 -0.58", "H 2.82 -3.19 -0.56", "N 0.00 0.00 -3.71", "N -0.01 -3.09 -3.67", "N -1.87 -3.27 -1.20", "N -1.90 3.26 -1.20", "N 3.76 0.02 -1.20", "H -1.10 -3.92 -0.98", "N 2.68 -1.55 -3.66", "N 0.70 -4.62 -1.18", "H -2.85 2.92 -0.97", "H 3.94 1.02 -0.98"]}, "run_times": ["the ground state of a slab in VASP, in PBEsol and then r²SCAN and then HSE06, with its answer to a field (148 atoms): 569 s on 16 vCPUs (AMD EPYC).", "a core hole of a slab in VASP, in PBEsol and then r²SCAN and then HSE06, 3 runs (148 atoms): 447 to 565 s each on 16 vCPUs (AMD EPYC, Intel Xeon)."]}